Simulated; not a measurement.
{"formula": "La2Pd4PtGe3", "space_group": "P-4m2", "property": "plasma frequency and Fermi velocity", "method": {"name": "r²SCAN", "program": "The DFT code and BoltzTraP2 26.3.1", "known_error": "In our tests on 28 metals, its plasma frequencies missed the measured ones by 13% in the median and were mostly too high, most of all in the magnets Fe and FeSn, at 1.7 and 2.6 times the measured."}, "notes": ["BoltzTraP2 interpolated the bands from 680 irreducible k-points. The sums over the Fermi surface are at 300 K, without spin–orbit coupling. The plasma frequency is Drude's, unscreened. All electrons are taken to have one mean free path λ, which isn't calculated. Correlations that make electrons heavier are left out."], "values": {"plasma_frequency_eV": 4.58, "rms_fermi_velocity_1e5_m_per_s": 5.32, "resistivity_times_mean_free_path_1e-16_ohm_m2": 13.2, "lowest_plasma_frequency_eV": 2.84, "highest_plasma_frequency_eV": 5.24, "resistivity_times_mean_free_path_along_best_axis_1e-16_ohm_m2": 10.2, "resistivity_times_mean_free_path_along_worst_axis_1e-16_ohm_m2": 31.6}, "structure": {"cell": {"a": 4.293, "c": 10.617}, "sites": [["La", "2g", 0, 0.5, 0.2639], ["Pd", "1a", 0, 0, 0], ["Pd", "1b", 0.5, 0.5, 0], ["Pd", "2g", 0, 0.5, 0.6489], ["Pt", "1c", 0.5, 0.5, 0.5], ["Ge", "1d", 0, 0, 0.5], ["Ge", "2g", 0, 0.5, 0.878]], "relaxed_in": "r²SCAN", "starting_structure": "a calculated one from the Alexandria database"}, "ground_state": {"method": "r²SCAN", "program": "dft", "energy_above_hull_meV_per_atom": 91, "magnetic_order": "none"}, "notes_on_the_results": {"notes": ["The plasma frequency is 5.24 eV in the ab plane and 2.84 along c, with a root mean square of 4.58. On their own k-mesh, these sums have 0.56 states per eV and atom at the Fermi level.", "The resistivity times λ is 10.2 × 10⁻¹⁶ Ω m² in the ab plane and 31.6 along c, with a harmonic mean of 13.2."]}, "run_times": {"this_property": ["r²SCAN single point with band energies (10 atoms, 256 k-points, bands at 50 k-points): 22 s on 4 vCPUs (AMD EPYC).", "r²SCAN single point with band energies, 6 runs (10 atoms, 256 k-points): from 13 s (bands at 115 k-points) to 58 s (bands at 680 k-points) on 16 vCPUs, summing to 4.0 min.", "BoltzTraP2, band interpolation and Boltzmann transport, 4 runs (10 atoms, 7 bands): from 5 s (50 irreducible k-points) to 7 s (680 irreducible k-points) on 4 vCPUs (AMD EPYC), summing to 23 s.", "Together these used 67 vCPU-minutes."]}}